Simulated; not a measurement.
{"formula": "RbKPb2Bi2", "space_group": "Imm2", "property": "relaxed structure and formation energy", "method": {"name": "r²SCAN+rVV10", "program": "our DFT code"}, "notes": ["The hull is built from a list of measured and predicted phases of these elements, in the same method. Most of those were relaxed by a learned potential and then loosely by DFT, which in a few left the potential's cell as it was.", "Without spin–orbit coupling, which lowers free atoms of Tl, Pb, Bi and Po, the cohesive energy is too high.", "The states at the Fermi level are averaged over about 0.1 eV.", "The formation energy is relative to bcc Rb, bcc K, fcc Pb and rhombohedral Bi.", "Our list of phases has no other structure of this formula, so none was compared."], "structure": {"cell": {"a": 6.673, "b": 6.765, "c": 9.727}, "sites": [["Rb", "2a", 0, 0, 0], ["K", "2b", 0, 0.5, 0.2482], ["Pb", "4c", 0.2585, 0, 0.3654], ["Bi", "4d", 0, 0.2627, 0.6376]], "relaxed_in": "r²SCAN+rVV10", "before_relaxation": {"source": "a calculated one, made by putting other elements into a structure from the Materials Project or the Crystallography Open Database and relaxing it with the learned potential PET-OMat", "space_group": "Imm2", "cell": {"a": 6.799, "b": 6.872, "c": 9.911}, "sites": [["Rb", "2a", 0, 0, 0], ["K", "2b", 0, 0.5, 0.2543], ["Pb", "4c", 0.2646, 0, 0.3577], ["Bi", "4d", 0, 0.2496, 0.6352]]}}, "values": {"formation_energy_eV_per_atom": -0.363, "energy_above_hull_meV_per_atom": 8, "cohesive_energy_eV_per_atom": 2.54, "band_gap_eV": 0.0, "states_at_fermi_level_per_eV_per_atom": 0.2, "unenhanced_sommerfeld_coefficient_mJ_per_K2_per_mol_of_atoms": 0.46, "density_g_per_cm3": 7.24, "volume_Å3_per_atom": 36.6, "magnetic_order": "none", "formation_energy_with_spin_orbit_eV_per_atom": -0.375, "band_gap_with_spin_orbit_eV": 0.0, "states_at_fermi_level_with_spin_orbit_per_eV_per_atom": 0.19, "dimensions_of_bonding": 3, "is_polar": true, "nearest_neighbours_Å": {"Pb–Bi": 3.18, "K–Bi": 3.93, "Rb–Bi": 3.94}, "neighbours": {"Rb": "6 Bi (4 at 3.94 and 2 at 3.95 Å), 6 Pb (2 at 3.95 and 4 at 3.97 Å) and 4 K (2 at 4.14 and 2 at 4.16 Å)", "K": "6 Bi (4 at 3.93 and 2 at 4.11 Å), 6 Pb (4 at 3.96 and 2 at 4.06 Å) and 4 Rb (2 at 4.14 and 2 at 4.16 Å)", "Pb": "4 Bi (2 at 3.18 and 2 at 3.63 Å), 2 Pb at 3.22 and 3.45 Å, 3 Rb (1 at 3.95 and 2 at 3.97 Å) and 3 K (2 at 3.96 and 1 at 4.06 Å)", "Bi": "4 Pb (2 at 3.18 and 2 at 3.63 Å), 2 Bi at 3.21 and 3.55 Å, 3 K (2 at 3.93 and 1 at 4.11 Å) and 3 Rb (2 at 3.94 and 1 at 3.95 Å)"}, "lowest_mixture_of_other_formulas": [{"formula": "KPbBi", "space_group": "Pnma", "share_of_atoms": 0.5, "formation_energy_eV_per_atom": -0.365, "structure_is_from": "OQMD"}, {"formula": "RbPbBi", "space_group": "C222_1", "share_of_atoms": 0.5, "formation_energy_eV_per_atom": -0.377, "structure_is_from": "our own calculations"}], "energy_above_that_mixture_meV_per_atom": 8}, "notes_on_the_results": {"notes": ["DFT reaches this structure both by itself and after a learned potential has taken the relaxation's first steps. No distortion of lower symmetry was looked for, except any that an order of spins or orbitals brings, so the crystal may be unstable against one.", "The values with spin–orbit coupling rest on a further run, with no atom moved. All the others leave it out. In our tests on six compounds, our DFT code and VASP differed by 0.01 eV per atom on average in the coupling's effect on the formation energy. The coupling's change in the states at the Fermi level is only rough, above all near a band's edge, since its tetrahedra aren't corrected for the bands' curvature.", "No moments survive from a start with parallel spins.", "It has no gap, as the valence and conduction bands overlap, by at least 0.59 eV.", "With spin–orbit coupling it has no gap, as the valence and conduction bands overlap by at least 0.54 eV. Without it there is none, as they overlap by at least 0.59 eV. The two overlaps come from different k-points, so a change in them needn't all be the coupling's."], "on_the_method": {"known_error": "On compounds with a large volume per atom in our tests, it missed measured formation enthalpies by 0.06 eV per atom and volumes by 1.7% on average. Its competing phases and elements may have used any of our builds. Put on one zero, their energies agreed within 0.13 meV per atom in nine of ten, but about one magnetic run in fifty ended in another state."}}, "run_times": {"relaxation_and_ground_state": ["The learned potential PET-MAD, first guess at the structure, which DFT may not use (6 atoms): 12 s on 4 vCPUs (AMD EPYC).", "Our DFT code, r²SCAN+rVV10 single point, 4 runs (6 atoms): from 9 s (144 k-points, light settings) to 24 s (48 k-points, spin-polarised) on 4 vCPUs (AMD EPYC), summing to 61 s.", "Our DFT code, r²SCAN+rVV10 relaxation, 2 runs (6 atoms, 7 steps): 16 s (192 k-points) and 18 s (432 k-points) on 16 vCPUs (AMD EPYC).", "Our DFT code, r²SCAN+rVV10 relaxation (6 atoms, 72 k-points, 5 steps): 15 s on 4 vCPUs (AMD EPYC).", "Our DFT code, r²SCAN+rVV10 single point with band energies, 2 runs (6 atoms, 200 k-points): 10 s (bands at 176 k-points) and 17 s (bands at 543 k-points) on 16 vCPUs (AMD EPYC).", "Our DFT code, r²SCAN+rVV10 single point with band energies, 2 runs (6 atoms, 200 k-points): 17 s (bands at 45 k-points) and 18 s (bands at 43 k-points) on 4 vCPUs (AMD EPYC).", "Our DFT code, r²SCAN+rVV10 single point with density of states (6 atoms, 108 k-points, 864-point k-mesh for the density of states): 9 s on 16 vCPUs (AMD EPYC).", "Our DFT code, r²SCAN+rVV10+SOC single point with density of states (6 atoms, 108 k-points, 864-point k-mesh for the density of states): 22 s on 16 vCPUs (AMD EPYC).", "Our DFT code, r²SCAN+rVV10+SOC single point with band energies (6 atoms, 108 k-points, bands at 13 k-points): 12 s on 16 vCPUs (AMD EPYC).", "Together these used 36 vCPU-minutes."]}}